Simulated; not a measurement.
{"layers_of": "SiF", "formula": "SiF", "series": "Only the coverage changes.", "face": "Mo(321)", "about": "Part of a network of reactions for the thermal atomic layer deposition of Mo on itself. The slab was cut from the crystal at rev-vdW-DF2's lattice (a = 3.149 Å), and is 8.2 Å thick, with its lowest 45% of atoms held. It has narrow (110) terraces, between close-packed steps. In rev-vdW-DF2's tests of this slab with Cl, CO and an adatom, a finer k-mesh than the energies' moved an energy of adsorption by up to 0.02 eV (0.9%), a wider cell (where the site was the same) by 0.010 eV (0.5%), and more held layers by 0.007 eV (0.4%), where the percentages are of those energies' mean size.", "method": "Plane-wave PAW DFT in our DFT code. rev-vdW-DF2 made the structures and vibrations, from starts that learned potentials proposed, and r²SCAN+rVV10, optB88-vdW and RPBE are single points on those structures. optB88-vdW is close kin to rev-vdW-DF2, so their agreement shows little. RPBE has no dispersion, so it binds large fragments too weakly, to the slab and to each other. A star marks what is adsorbed. Energies are electronic, with no zero-point energy unless they say so. PET-MAD ran with D3 dispersion. The slab is Mo66, with its lowest 30 atoms held, in a cell of 1.11 nm² by 25 Å, with a dipole correction. Its k-mesh is 2×2 shifted for structures and 3×3 for energies, which are extrapolated from a Gaussian smearing of 0.2 eV. Each energy had a search for lower electronic states. rev-vdW-DF2's also tested for a magnet, and the other methods have spin only where it found one. Each layer is the lowest that was found with every copy whole and touching the slab, and with no atom of the slab over about 1.8 Å from its site. It has to repeat with the cell, so an order that doesn't fit is missed. Copies may not come within bonding distance, of about 1.25 single bonds, except by metal, Si or B atoms, or as bare P. Nothing here tests a layer against breaking up, or against a compound of the film.", "known_errors": ["Against 9 binding energies of H, O and small molecules on Ru, Rh and Ir, derived from measurements, the mean absolute error was 0.33 eV (29% of the mean size) in rev-vdW-DF2, 0.49 (43%) in r²SCAN+rVV10, 0.33 (29%) in optB88-vdW and 0.29 (25%) in RPBE. In rev-vdW-DF2, all of them were too strong. RPBE's error is mostly that of NH₃ and two alkanes, which it binds too weakly or not at all. In rev-vdW-DF2, 7 differences between them of over 0.2 eV (0.61 on average) were 25% off, and 100% had the right sign. So rev-vdW-DF2 missed our pass mark (0.2 eV and 25%, with differences under 50% off and 85% right in sign). Trends between faces are barely tested. No measured case had a halogen, a precursor or a large ligand, or was on Mo or a compound.", "Against the 7 densest layers seen in vacuum on Ru and Rh, the mean absolute error was 0.10 of a layer (17% of the mean size) in rev-vdW-DF2, 0.14 (23%) in r²SCAN+rVV10, 0.10 (17%) in optB88-vdW and 0.08 (14%) in RPBE. Ours end where one more molecule binds by under 30 kT, partly at assumed temperatures, and Cl's and Br's were 56% and 31% too dense in rev-vdW-DF2, though slow sticking may limit the measured ones. Against 2 measured falls of binding with coverage on Ru, the mean absolute error was 0.18 eV (41% of the mean size) in rev-vdW-DF2, 0.15 (34%) in r²SCAN+rVV10, 0.18 (40%) in optB88-vdW and 0.07 (16%) in RPBE. So rev-vdW-DF2 met our pass mark (20% in the layers, and 0.2 eV and 50% in the falls). No measured case was of a large ligand, or on Mo or a compound.", "For 42 random fragments and faces, a search twice as long from another seed differed by 0.010 eV a copy on average over 216 counts (4% of their mean change with coverage), and 0.24 at worst, where no atom of the slab had moved by over 0.8 Å. Where one had, it was 0.037 eV a copy on average over 69 counts (11% of their mean change with coverage), and 0.23 at worst.", "In 54 random cases with no spin in the narrower cells, VASP's r²SCAN+rVV10 gave the changes in a copy's mean energy with coverage within 0.011 eV of this program's on average (2.4% of their mean size), and 0.05 eV at worst."], "search": "At each count the learned potential PET-MAD began 80 to 96 relaxations, of ordered and random arrangements and of changes to the lowest. Another learned potential also ranked the lowest, with short anneals. DFT relaxed up to 4 of each count, and a lower one may exist.", "reaction": "HF(g) + SiH4(g) → SiF* + 2.5 H2(g)", "how_to_read": "A further copy's energy is the mean for those added since the row before. Structures have z from the clean slab's highest atom. Only the last listed copy vibrates, with everything else still, and it needn't be a typical one.", "clean_face_in_rev-vdW-DF2": {"sides_Å": [[9.96, 0.0], [-1.99, 11.18]], "repeats_of_its_smallest_cell": 6, "work_function_eV": 4.45, "highest_atoms_Å": "Mo 5.02 -0.02 -2.32; Mo 5.02 9.29 -2.31; Mo 3.02 1.84 -2.32; Mo 7.01 7.43 -2.32; Mo -0.96 5.56 -2.31; Mo 1.03 3.70 -2.32; Mo 6.00 2.38 -1.45; Mo 7.99 0.52 -1.45; Mo 4.01 4.24 -1.45; Mo 7.99 9.83 -1.45; Mo 0.03 7.97 -1.45; Mo 2.02 6.10 -1.45; Mo 0.97 10.40 -0.74; Mo 2.96 8.54 -0.74; Mo 0.97 1.08 -0.74; Mo 4.95 6.67 -0.74; Mo 6.94 4.81 -0.74; Mo 8.93 2.95 -0.74; Mo 3.97 10.88 0.00; Mo 5.96 9.02 0.00; Mo 3.96 1.57 0.00; Mo 7.95 7.16 0.00; Mo -0.02 5.30 0.00; Mo 1.97 3.43 0.00"}, "layers": [{"copies": 1, "per_nm²": 0.9, "each_further_copy_eV": {"rev-vdW-DF2": -3.01, "r²SCAN+rVV10": -3.18, "optB88-vdW": -2.91, "RPBE": -2.54, "range": "0.64 eV, 22% of their mean size (0.27 eV without RPBE)", "signs": "agree"}, "in_rev-vdW-DF2": {"copies_by_their_bonds": {"Si to 6 Mo": 1}, "bonds_to_the_slab_Å": {"Si–Mo": "2.52 to 3.11"}, "mean_bader_charge_e": -0.42, "work_function_eV": 4.77, "largest_move_of_a_slab_atom_Å": 0.11, "the_last_copy's_wavenumbers_cm-1": "76 103 182 204 229 791", "structure_Å": "F 3.04 6.02 2.31; Si 3.04 5.75 0.71"}}, {"copies": 4, "per_nm²": 3.6, "each_further_copy_eV": {"rev-vdW-DF2": -2.85, "r²SCAN+rVV10": -3.05, "optB88-vdW": -2.74, "RPBE": -2.38, "range": "0.67 eV, 24% of their mean size (0.31 eV without RPBE)", "signs": "agree"}, "mean_of_all_copies_eV": {"rev-vdW-DF2": -2.89, "r²SCAN+rVV10": -3.08, "optB88-vdW": -2.78, "RPBE": -2.42}, "in_rev-vdW-DF2": {"copies_by_their_bonds": {"Si to 5 Mo": 2, "Si to 6 Mo": 2}, "bonds_to_the_slab_Å": {"Si–Mo": "2.52 to 3.19"}, "to_the_nearest_other_copy_Å": "2.46 to 4.47", "contacts_of_bonding_length_between_copies": {"Si–Si": 1}, "mean_bader_charge_e": -0.37, "work_function_eV": 5.66, "largest_move_of_a_slab_atom_Å": 0.19, "the_last_copy_is_bonded": "Si to 5 Mo", "the_last_copy's_wavenumbers_cm-1": "106 118 185 194 210 793", "structure_Å": "F 4.38 4.84 2.27; Si 4.80 4.14 0.86; F 1.06 7.84 2.33; Si 1.10 7.63 0.72; F 9.19 0.20 2.35; Si 9.11 0.18 0.73; F 7.07 2.34 2.49; Si 6.61 2.47 0.93"}}, {"copies": 6, "per_nm²": 5.4, "each_further_copy_eV": {"rev-vdW-DF2": -2.6, "r²SCAN+rVV10": -2.76, "optB88-vdW": -2.53, "RPBE": -2.06, "range": "0.70 eV, 28% of their mean size (0.23 eV without RPBE)", "signs": "agree"}, "mean_of_all_copies_eV": {"rev-vdW-DF2": -2.79, "r²SCAN+rVV10": -2.98, "optB88-vdW": -2.7, "RPBE": -2.3}, "in_rev-vdW-DF2": {"copies_by_their_bonds": {"Si to 5 Mo": 3, "Si to 4 Mo": 2, "Si to 6 Mo": 1}, "bonds_to_the_slab_Å": {"Si–Mo": "2.43 to 3.16"}, "to_the_nearest_other_copy_Å": "2.48 to 2.98", "contacts_of_bonding_length_between_copies": {"Si–Si": 1}, "mean_bader_charge_e": -0.3, "work_function_eV": 6.05, "largest_move_of_a_slab_atom_Å": 0.25, "the_last_copy_is_bonded": "Si to 6 Mo", "the_last_copy's_wavenumbers_cm-1": "103 139 183 213 226 827", "structure_Å": "F 5.16 4.27 2.44; Si 4.62 4.33 0.91; F -1.08 9.64 2.34; Si -0.87 9.52 0.73; F 2.40 6.63 2.33; Si 2.82 6.03 0.88; F 1.82 9.94 2.97; Si 2.18 10.24 1.44; F -0.02 2.39 2.97; Si 0.31 2.72 1.44; F 7.12 2.14 2.37; Si 7.15 1.97 0.76"}}, {"copies": 8, "per_nm²": 7.2, "each_further_copy_eV": {"rev-vdW-DF2": -2.32, "r²SCAN+rVV10": -2.52, "optB88-vdW": -2.2, "RPBE": -1.76, "range": "0.76 eV, 35% of their mean size (0.32 eV without RPBE)", "signs": "agree"}, "mean_of_all_copies_eV": {"rev-vdW-DF2": -2.67, "r²SCAN+rVV10": -2.86, "optB88-vdW": -2.57, "RPBE": -2.17}, "in_rev-vdW-DF2": {"copies_by_their_bonds": {"Si to 5 Mo": 4, "Si to 4 Mo": 3, "Si to 6 Mo": 1}, "bonds_to_the_slab_Å": {"Si–Mo": "2.38 to 3.17"}, "to_the_nearest_other_copy_Å": "2.50 to 2.89", "contacts_of_bonding_length_between_copies": {"Si–Si": 4}, "mean_bader_charge_e": -0.25, "work_function_eV": 6.38, "largest_move_of_a_slab_atom_Å": 0.33, "the_last_copy_is_bonded": "Si to 4 Mo", "the_last_copy's_wavenumbers_cm-1": "112 142 180 253 259 881", "structure_Å": "F 5.11 3.85 2.37; Si 5.06 3.72 0.76; F 8.10 0.94 2.29; Si 8.68 0.38 0.87; F 7.92 4.49 3.08; Si 8.20 4.85 1.55; F 0.21 2.63 3.08; Si 0.44 2.96 1.54; F 3.05 6.07 2.42; Si 2.88 6.02 0.81; F -1.08 10.05 2.61; Si -1.38 9.92 1.02; F 1.00 8.17 2.48; Si 0.86 7.86 0.90; F 5.81 6.57 3.04; Si 6.15 6.72 1.49"}}, {"copies": 10, "per_nm²": 9.0, "each_further_copy_eV": {"rev-vdW-DF2": -2.2, "r²SCAN+rVV10": -2.4, "optB88-vdW": -2.11, "RPBE": -1.58, "range": "0.82 eV, 40% of their mean size (0.29 eV without RPBE)", "signs": "agree"}, "mean_of_all_copies_eV": {"rev-vdW-DF2": -2.58, "r²SCAN+rVV10": -2.77, "optB88-vdW": -2.48, "RPBE": -2.05}, "in_rev-vdW-DF2": {"copies_by_their_bonds": {"Si to 4 Mo": 3, "Si to 5 Mo": 3, "Si to 3 Mo": 3, "Si to 6 Mo": 1}, "bonds_to_the_slab_Å": {"Si–Mo": "2.42 to 3.07"}, "to_the_nearest_other_copy_Å": "2.55 to 2.89", "contacts_of_bonding_length_between_copies": {"Si–Si": 6}, "mean_bader_charge_e": -0.2, "work_function_eV": 6.5, "largest_move_of_a_slab_atom_Å": 0.27, "the_last_copy_is_bonded": "Si to 4 Mo", "the_last_copy's_wavenumbers_cm-1": "115 145 175 238 268 879", "structure_Å": "F 7.21 1.97 2.42; Si 7.24 1.77 0.82; F -1.54 10.39 2.26; Si -1.20 9.70 0.83; F 2.91 6.09 2.48; Si 2.84 5.93 0.87; F 5.84 6.60 3.18; Si 6.20 6.95 1.66; F 0.09 2.50 3.03; Si 0.33 2.94 1.52; F 3.81 8.63 3.25; Si 4.12 8.96 1.72; F 0.88 8.02 2.54; Si 0.65 7.94 0.93; F 5.06 4.00 2.41; Si 4.83 4.07 0.81; F 3.56 -0.54 3.13; Si 4.03 -0.53 1.61; F 7.95 4.61 3.12; Si 8.20 4.94 1.57"}}, {"copies": 12, "per_nm²": 10.8, "each_further_copy_eV": {"rev-vdW-DF2": -2.05, "r²SCAN+rVV10": -2.26, "optB88-vdW": -1.91, "RPBE": -1.39, "range": "0.87 eV, 46% of their mean size (0.35 eV without RPBE)", "signs": "agree"}, "mean_of_all_copies_eV": {"rev-vdW-DF2": -2.49, "r²SCAN+rVV10": -2.69, "optB88-vdW": -2.39, "RPBE": -1.94}, "in_rev-vdW-DF2": {"copies_by_their_bonds": {"Si to 3 Mo": 6, "Si to 5 Mo": 6}, "bonds_to_the_slab_Å": {"Si–Mo": "2.47 to 2.84"}, "to_the_nearest_other_copy_Å": "2.72 to 2.73", "contacts_of_bonding_length_between_copies": {"Si–Si": 12}, "mean_bader_charge_e": -0.17, "work_function_eV": 6.74, "largest_move_of_a_slab_atom_Å": 0.23, "the_last_copy_is_bonded": "Si to 5 Mo", "the_last_copy's_wavenumbers_cm-1": "149 155 188 203 217 813", "structure_Å": "F 7.81 4.95 3.21; Si 8.12 5.24 1.68; F 3.83 -0.64 3.21; Si 4.13 -0.35 1.68; F -0.15 3.09 3.21; Si 0.15 3.37 1.68; F 3.83 8.67 3.21; Si 4.13 8.96 1.68; F 6.83 2.45 2.50; Si 6.76 2.29 0.89; F 0.85 8.04 2.50; Si 0.78 7.88 0.89; F 8.82 0.59 2.50; Si 8.75 0.43 0.89; F 2.84 6.17 2.50; Si 2.77 6.02 0.89; F 5.82 6.81 3.21; Si 6.12 7.10 1.68; F 1.84 1.22 3.21; Si 2.14 1.51 1.68; F -1.14 9.90 2.50; Si -1.21 9.74 0.89; F 4.83 4.31 2.50; Si 4.77 4.15 0.89"}}, {"copies": 13, "per_nm²": 11.7, "each_further_copy_eV": {"rev-vdW-DF2": -1.56, "r²SCAN+rVV10": -1.62, "optB88-vdW": -1.54, "RPBE": -0.83, "range": "0.79 eV, 57% of their mean size (0.08 eV without RPBE)", "signs": "agree"}, "mean_of_all_copies_eV": {"rev-vdW-DF2": -2.42, "r²SCAN+rVV10": -2.6, "optB88-vdW": -2.32, "RPBE": -1.85}, "in_rev-vdW-DF2": {"copies_by_their_bonds": {"Si to 3 Mo": 6, "Si to 5 Mo": 3, "Si to 6 Mo": 2, "Si to 2 Mo": 2}, "bonds_to_the_slab_Å": {"Si–Mo": "2.44 to 3.18"}, "to_the_nearest_other_copy_Å": "1.76 to 2.72", "contacts_of_bonding_length_between_copies": {"Si–Si": 14, "F–Si": 1}, "mean_bader_charge_e": -0.14, "work_function_eV": 6.63, "largest_move_of_a_slab_atom_Å": 0.25, "the_last_copy_is_bonded": "Si to 2 Mo", "the_last_copy's_wavenumbers_cm-1": "121 187 234 270 395 889", "structure_Å": "F 9.61 2.63 2.72; Si 9.39 1.34 1.24; F 4.86 4.21 2.45; Si 4.76 4.13 0.84; F 0.87 8.00 2.52; Si 0.68 7.93 0.91; F 2.89 6.19 2.44; Si 2.84 5.98 0.83; F -1.21 10.04 2.47; Si -1.22 9.65 0.88; F 5.63 10.85 3.50; Si 5.88 10.89 1.91; F 1.89 1.35 3.27; Si 2.17 1.61 1.71; F 3.75 8.60 3.19; Si 4.02 8.78 1.63; F 1.77 10.54 3.22; Si 2.07 10.84 1.69; F 6.78 2.47 2.40; Si 6.96 1.98 0.85; F -2.06 4.84 3.22; Si -1.82 5.14 1.66; F 5.80 6.68 3.19; Si 6.14 6.98 1.66; F 0.99 4.51 3.63; Si 0.64 3.99 2.17"}}, {"copies": 14, "per_nm²": 12.6, "each_further_copy_eV": {"rev-vdW-DF2": 0.55, "r²SCAN+rVV10": 0.62, "optB88-vdW": 0.57, "RPBE": 1.25, "range": "0.70 eV, 94% of their mean size (0.07 eV without RPBE)", "signs": "agree"}, "mean_of_all_copies_eV": {"rev-vdW-DF2": -2.21, "r²SCAN+rVV10": -2.37, "optB88-vdW": -2.11, "RPBE": -1.63}, "in_rev-vdW-DF2": {"copies_by_their_bonds": {"Si to 2 Mo": 6, "Si to 6 Mo": 6, "Si to 3 Mo": 2}, "bonds_to_the_slab_Å": {"Si–Mo": "2.43 to 3.19"}, "to_the_nearest_other_copy_Å": "1.75 to 2.72", "contacts_of_bonding_length_between_copies": {"Si–Si": 16, "F–Si": 2}, "mean_bader_charge_e": -0.13, "work_function_eV": 6.22, "largest_move_of_a_slab_atom_Å": 0.3, "the_last_copy_is_bonded": "Si to 2 Mo", "the_last_copy's_wavenumbers_cm-1": "181 192 250 281 387 490", "structure_Å": "F 3.56 2.69 3.89; Si 3.17 2.23 2.41; F 6.96 2.41 2.45; Si 6.79 2.16 0.85; F 7.78 4.89 3.19; Si 8.05 5.19 1.64; F -0.97 10.03 2.44; Si -0.98 9.64 0.84; F 2.93 6.13 2.42; Si 2.80 5.89 0.79; F 1.80 10.48 3.19; Si 2.07 10.78 1.64; F 4.93 10.45 3.67; Si 4.61 9.84 2.23; F 5.00 4.44 2.44; Si 4.99 4.05 0.84; F 7.54 8.27 3.89; Si 7.16 7.82 2.41; F 0.99 7.99 2.45; Si 0.82 7.75 0.85; F 3.88 8.38 2.83; Si 5.08 7.21 1.80; F 0.95 4.86 3.67; Si 0.63 4.25 2.23; F 8.90 0.54 2.42; Si 8.77 0.30 0.79; F -0.10 2.79 2.83; Si 1.10 1.62 1.80"}}], "denser_layers": "With 15 copies PET-MAD's relaxations left no such layer: a copy broke up (32 starts). DFT didn't try that count. Beyond 13 in the cell further copies bind over 3.5 eV more weakly than a lone one in rev-vdW-DF2, so those rows are forced packings. A real layer may saturate well before that.", "lower_structures": ["In rev-vdW-DF2, with 14 in the cell, a start in which a copy broke up ended 1.18 eV a cell lower, so that layer is at best metastable."], "whether_the_methods_agree_on_further_copies": {"margin_eV": 0.05, "on_each_member's_sign": {"agree": 8, "disagree": 0}, "on_each_pair's_order": {"agree": 28, "disagree": 0}}, "run_times": ["a search for a fragment's layers with the learned potential PET-MAD (102 atoms): 3,232 s on 16 vCPUs (AMD EPYC).", "anneals by molecular dynamics, and relaxations with a learned potential, and not DFT, 8 runs (68 to 94 atoms): 54 to 143 s each on one shared H100.", "relaxations with a learned potential, and not DFT, 8 runs (68 to 94 atoms): 1 s each on one shared H100.", "rev-vdW-DF2 relaxation of a slab in our DFT code, 30 runs (66 to 94 atoms): 29 to 433 s each on 16 vCPUs (AMD EPYC, Intel Xeon).", "rev-vdW-DF2 single point on a slab in our DFT code, with a search for lower electronic states, 10 runs (66 to 94 atoms): 16 to 734 s each on 16 vCPUs (AMD EPYC).", "r²SCAN+rVV10 single point on a slab in our DFT code, with a search for lower electronic states, 9 runs (66 to 94 atoms): 117 to 300 s each on 16 vCPUs (AMD EPYC).", "optB88-vdW single point on a slab in our DFT code, with a search for lower electronic states, 9 runs (66 to 94 atoms): 36 to 98 s each on 16 vCPUs (AMD EPYC).", "RPBE single point on a slab in our DFT code, with a search for lower electronic states, 9 runs (66 to 94 atoms): 34 to 94 s each on 16 vCPUs (AMD EPYC, Intel Xeon).", "rev-vdW-DF2 force constants of an adsorbate by finite differences in our DFT code, 8 runs (68 to 94 atoms): 152 to 272 s each on 16 vCPUs (AMD EPYC)."]}